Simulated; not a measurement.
{"formula": "Hg5O4Br2", "space_group": "Ibam", "property": "band gap under pressure", "method": {"name": "r²SCAN, from cells of slightly less and more volume with the shape and atoms relaxed, at 0 K", "program": "dft", "known_error": "In our tests of r²SCAN on nine mostly stiff crystals without moments, the gap's dE/d ln V was on average 1.0 eV from the measured one and its dE/dP 7 meV per GPa, though a soft crystal's error per GPa can be many times that."}, "notes": ["The slopes leave out spin–orbit coupling, which can change them."], "caution": "Some of these results are doubtful; see the notes after them.", "values": {"gap_slope_with_pressure_meV_per_GPa": -14.9, "gap_slope_with_log_volume_eV": 0.77, "least_direct_gap_slope_with_log_volume_eV": null, "hydrostatic_bulk_modulus_GPa": 51.7}, "structure": {"cell": {"a": 6.247, "b": 12.058, "c": 11.678}, "sites": [["Hg", "4a", 0, 0, 0.25], ["Hg", "8g", 0, 0.3433, 0.25], ["Hg", "8j", 0.2148, 0.1421, 0], ["O", "16k", 0.2028, 0.1437, 0.178], ["Br", "8j", 0.2313, 0.3924, 0]], "relaxed_in": "r²SCAN", "starting_structure": "a measured one from the Crystallography Open Database"}, "ground_state": {"method": "r²SCAN", "program": "dft", "energy_above_hull_meV_per_atom": 0, "band_gap_eV": 0.4, "band_gap_with_spin_orbit_eV": 0.36, "magnetic_order": "none"}, "notes_on_the_results": {"notes": ["With 1% less and more volume (steps of 0.01 in ln V), and the shape and atoms relaxed, the pressure changes by +0.55 and −0.49 GPa, which is a bulk modulus of 51.7 GPa. Each 1% of volume changes a by 0.34%, b by 0.50% and c by 0.16%.", "The r²SCAN gap changes by −6 meV when squeezed and by +10 meV when stretched, so dE/d ln V is 0.77 eV and dE/dP is −14.9 meV per GPa.", "The least direct gap changes by −21 meV when squeezed and by +26 meV when stretched. Those make no single slope. The squeezed side alone gives a dE/d ln V of 2.05 eV and the stretched side 2.63, and neither counts as a result.", "A slope of under 1 eV in the volume is within the method's error, so even its sign is unsure.", "The remaining notes are on the crystal's structure and ground state.", "The ground state's band edges weren't searched for again with spin–orbit coupling, so its gap with that may be too wide.", "In r²SCAN, a gap as narrow as this crystal's is often half the real one, or less."]}, "run_times": {"this_property": ["r²SCAN relaxation in a fixed cell, 6 runs (22 atoms, 96 k-points): from 14 s (1 step) to 37 s (5 steps) on 16 vCPUs (Intel Xeon), summing to 2.5 min.", "r²SCAN single point with band energies, 3 runs (22 atoms, bands at 42 k-points): from 14 s to 17 s (both of those: 72 k-points) on 16 vCPUs (Intel Xeon), summing to 47 s.", "Together these used 53 vCPU-minutes."]}}